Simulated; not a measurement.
{"formula": "C8H9F8N4NiP", "space_group": "C2/c", "property": "electric field gradients and quadrupole couplings", "method": {"name": "r²SCAN+rVV10", "program": "our DFT code", "known_error": "In our tests on 74 crystals, none a known magnet or with a U, 83 quadrupole couplings lay typically 10% from the measured ones, but small ones can be far off, and in four salts with nearly degenerate d orbitals Fe's Mössbauer splittings were mostly 1.6 to 3 times too large."}, "notes": ["The gradients are for atoms at rest. Vzz is the tensor's principal value of largest size. A coupling is the size of eQVzz/h, for the isotope's tabulated quadrupole moment Q (Stone, IAEA, INDC(NDS)-0833, 2021). A site's number counts its element's sites in the structure's order.", "The gradient at Ni is less sure than the known error says. In our repeats of gradients over 0.3 × 10²¹ V/m² that passed our other checks, our DFT code's and VASP's sizes differed by over a quarter at 17 of 48 sites of Ni and 12 of 44 of Ir, against 4% of all others.", "The gradients are those of the magnetic state, whose order, uneven filling of the orbitals or slight distortion can give a site a gradient or an asymmetry that the structure's symmetry forbids. Where it makes a site's atoms differ, the largest is given. An NQR line leaves out the hyperfine field of that order, which would split it.", "Our tests had no ²H, and no ¹⁴N in a molecule. Where water or a CH₃, NH₃ or NH₄ group turns, a measured coupling is an average, and can be far smaller.", "The remaining notes are on the crystal's structure and ground state.", "Without a U, the gap in r²SCAN+rVV10 of a compound with moments on an open d shell can be several times too narrow.", "r²SCAN+rVV10 can choose the wrong magnetic order, or give one to a crystal that really has none."], "caution": "Some of these results are doubtful; see the notes after them.", "values": {"sites": {"Ni": {"Vzz_1e21_V_per_m2": 7.66, "asymmetry": 0.05, "isotope": "61Ni", "quadrupole_coupling_size_MHz": 30.0, "highest_NQR_line_MHz": 15.0}, "C1": {"Vzz_1e21_V_per_m2": 3.1, "asymmetry": 0.85}, "C2": {"Vzz_1e21_V_per_m2": 3.0, "asymmetry": 0.88}, "C3": {"Vzz_1e21_V_per_m2": 3.3, "asymmetry": 0.9}, "C4": {"Vzz_1e21_V_per_m2": 2.98, "asymmetry": 0.84}, "P": {"Vzz_1e21_V_per_m2": -0.78, "asymmetry": 0.82}, "N1": {"Vzz_1e21_V_per_m2": -7.33, "asymmetry": 0.44, "Vzz_axis": "at 58° to its shortest bond (to C)", "isotope": "14N", "quadrupole_coupling_size_MHz": 3.62, "highest_NQR_line_MHz": 3.12}, "N2": {"Vzz_1e21_V_per_m2": -7.24, "asymmetry": 0.43, "Vzz_axis": "at 58° to its shortest bond (to C)", "isotope": "14N", "quadrupole_coupling_size_MHz": 3.58, "highest_NQR_line_MHz": 3.07}, "H1": {"Vzz_1e21_V_per_m2": 0.92, "asymmetry": 0.08, "isotope": "2H", "quadrupole_coupling_size_MHz": 0.063, "highest_NQR_line_MHz": 0.049}, "H2": {"Vzz_1e21_V_per_m2": 2.8, "asymmetry": 0.08, "isotope": "2H", "quadrupole_coupling_size_MHz": 0.194, "highest_NQR_line_MHz": 0.149}, "H3": {"Vzz_1e21_V_per_m2": 2.82, "asymmetry": 0.07, "isotope": "2H", "quadrupole_coupling_size_MHz": 0.195, "highest_NQR_line_MHz": 0.15}, "H4": {"Vzz_1e21_V_per_m2": 2.82, "asymmetry": 0.08, "isotope": "2H", "quadrupole_coupling_size_MHz": 0.195, "highest_NQR_line_MHz": 0.15}, "H5": {"Vzz_1e21_V_per_m2": 2.79, "asymmetry": 0.08, "isotope": "2H", "quadrupole_coupling_size_MHz": 0.193, "highest_NQR_line_MHz": 0.148}, "F1": {"Vzz_1e21_V_per_m2": 18.8, "asymmetry": 0.03}, "F2": {"Vzz_1e21_V_per_m2": 18.9, "asymmetry": 0.03}, "F3": {"Vzz_1e21_V_per_m2": 19.1, "asymmetry": 0.0}, "F4": {"Vzz_1e21_V_per_m2": 13.7, "asymmetry": 0.2}, "F5": {"Vzz_1e21_V_per_m2": 18.8, "asymmetry": 0.03}}}, "structure": {"cell": {"a": 9.93, "b": 9.668, "c": 12.109, "beta": 100.53}, "sites": [["Ni", "4a", 0, 0, 0], ["C", "8f", 0.1638, 0.2528, 0.0723], ["C", "8f", 0.1869, 0.1947, 0.4039], ["C", "8f", 0.2108, 0.2079, 0.5944], ["C", "8f", 0.2349, 0.1481, 0.9247], ["P", "4e", 0, 0.5523, 0.25], ["N", "8f", 0.1474, 0.1519, 0.498], ["N", "8f", 0.1485, 0.1505, 0.9971], ["H", "4e", 0, -0.0026, 0.25], ["H", "8f", 0.0941, 0.2571, 0.1311], ["H", "8f", 0.1367, 0.1508, 0.3251], ["H", "8f", 0.1788, 0.1744, 0.6705], ["H", "8f", 0.225, 0.0661, 0.8629], ["F", "4e", 0, 0.3834, 0.25], ["F", "4e", 0, 0.7197, 0.25], ["F", "8f", 0.0085, 0.4489, 0.8842], ["F", "8f", 0.0465, 0.0052, 0.1716], ["F", "8f", 0.1656, 0.4486, 0.7679]], "relaxed_in": "r²SCAN+rVV10", "starting_structure": "a measured one from the Crystallography Open Database"}, "ground_state": {"method": "r²SCAN+rVV10", "program": "our DFT code", "energy_above_hull_meV_per_atom": 179, "magnetic_order": "antiferromagnetic"}, "notes_on_the_results": {"notes": ["By Löwdin's projections, N1's p orbital along the axis of Vzz holds 1.56 electrons, and the two across it 1.17 each on average; N2's p orbital along the axis of Vzz holds 1.56 electrons, and the two across it 1.17 each on average. These counts move charge from anions to cations, so they compare only between sites with like neighbours, and to about 0.03 electron. In our tests such counts followed large changes of a gradient, but not always those of about 10%.", "Where the asymmetry is near 1, Vzz's sign and axis say little.", "The remaining notes are on the crystal's structure and ground state.", "Its volume ends 7% smaller than in the measured structure from which it began."]}, "run_times": {"this_property": ["Our DFT code, r²SCAN+rVV10 single point with electric field gradients (124 atoms, 36 k-points, spin-polarised): 4.4 min on 16 vCPUs (AMD EPYC).", "Our DFT code, r²SCAN+rVV10 single point (124 atoms, 36 k-points, spin-polarised): 4.9 min on 16 vCPUs (AMD EPYC).", "Together these used 2.5 vCPU-hours."]}}